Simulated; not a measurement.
{"formula": "GeSi", "crystal": "ordered SiGe", "space_group": "F-43m", "property": "how much a point defect lowers the lattice thermal conductivity", "of": {"defect": "N between the atoms", "charge": 1, "unpaired_electrons": 0, "masses_amu": {"N": 14.0}, "1e20_per_cm3_as_percent_of_the_atoms": 0.21}, "series": ["Defects between the atoms in ordered SiGe, at a charge of +1, as scatterers of heat", "N between the atoms in ordered SiGe, at each charge, as a scatterer of heat", "N between the atoms in different crystals, at a charge of +1, as a scatterer of heat"], "method": {"programs": "VASP 6.6.1 for the forces, phono3py 4.13 for three-phonon scattering and the Boltzmann equation, FourPhonon 1.3 for four-phonon scattering, and our own scripts for the sum over the three lowest branches, isotope scattering (by Tamura's formula), relaxations, force constants and T-matrix", "steps": ["The defect's spin and starting structure were taken from a separate search of ours in VASP, among several structures. By that search's energies in r²SCAN, set against HSE06's band edges, this is its stable charge for Fermi levels from 0 to 0.32 eV above the valence-band top, in a gap of 1.09 eV.", "It was relaxed in r²SCAN in supercells of 64 and 216 sites, and from r²SCAN's structure in HSE06 and in PBEsol in 64, each at that method's own lattice constants, in a uniform background charge. Since one k-point can distort a defect in the small supercell, r²SCAN relaxed it there with 4 symmetric ones, and the force that one alone then leaves was taken out of the other two methods' relaxations. Its distances and stretching constants are given for the large supercell in r²SCAN, and for the small one in the other two.", "In each of those, force constants were calculated for the guest and its first neighbours, and for any far-moved or spin-bearing atoms and their neighbours, by moves of ±0.02 Å, with symmetry used for equivalent atoms. In r²SCAN's small supercell that was done for the nearest 16 atoms, out to about the second neighbours, and every method takes the outer ones' part from there. HSE06 and PBEsol take the change from the small supercell to the large one from r²SCAN. Further out, to about 11 Å, the change in the force constants comes from the defect's strain and the pure crystal's third-order constants.", "Each phonon's rate of scattering is the T-matrix's, which holds to all orders for one defect in an endless crystal (after Mingo and others, 2010). It's averaged over the defect's orientations, multiplied by the concentration, and added to the phonon's other rates. A rate that is given for a frequency is a weighted mean over the phonons within about 12% of it, each scaled to it as the fourth power (or within about 20% and as the square, for the pure crystal's). So near a sharp resonance it can be far from the rate at that very frequency. Mass and bonds interfere, so their separate parts don't add up to the whole. A resonance here is a frequency at which one scattering channel's phase shift rises through an odd multiple of π/2, where that channel scatters as strongly as it can. It may be sharp or very broad, and is counted only if the shift goes on by at least 0.1π before it falls back. The shifts are found with the crystal's spectrum smoothed over about 0.2% of its highest frequency, so a resonance that needs a sharper feature of that spectrum, such as a flat band's edge, isn't counted. In 200 tests on coarser grids of frequencies and wavevectors, 96% gave the same result within 3%. In the others the lowest resonance moved by up to 60%, or was found on only one grid.", "The pure crystal was relaxed in each method, at 0 K and with no thermal expansion. HSE06's was relaxed in r²SCAN with the hybrid's change in the forces and stress added, as found in a supercell of 64 atoms.", "Its harmonic force constants come from moving each atom by ±0.02 Å, in r²SCAN in a supercell of 216 atoms. HSE06's and PBEsol's are those, plus the method's own difference from r²SCAN in 64 atoms. Each supercell has one k-point, away from Γ, and a cutoff of 420 eV. The host's Ge has its d shell in the PAW core. The dipoles' long-range part has VASP's Born charges in PBEsol, and the electronic permittivity in r²SCAN from our DFT code.", "Its third- and fourth-order constants were fitted to the forces in small, randomly shaken supercells, in r²SCAN and in PBEsol. HSE06 has no fit of its own. It takes r²SCAN's, with the third order multiplied by 1.01, the ratio of the two methods' cubic forces in one shaken supercell.", "The conductivity is the lattice's alone, with three-phonon, four-phonon and natural isotope scattering, and is a mean over directions unless one is named. Relaxation times were summed over a mesh of 29,791 wavevectors, except in the three lowest branches, which our own script summed over 6,000 distinct ones that crowd towards Γ. There the three- and four-phonon rates are interpolated, with the three-phonon ones near Γ calculated on meshes two and four times as fine. For longer waves than were calculated, both are taken to fall as the square of the frequency. What the full solution of the Boltzmann equation adds to the relaxation times' result was taken from a mesh of 9,261 wavevectors, and the tunnelling between branches was added."], "known_error": "This method missed our pass mark against measurements at 300 K. For 11 impurities that give few free carriers, r²SCAN's added thermal resistivity is typically off by a factor of 1.6, either way, where the mark was 1.5. The worst three are off by 2.5 to 3, and the conductivity itself typically by 22%. Of 21 pairs of their samples that differ clearly, 15 are in the right order. A twelfth impurity gave no result. No interstitial is in that check. It's much worse for dopants that give free carriers. For five in Si, 3C-SiC and GaN, the measured added resistivity is typically four times r²SCAN's, and can be far more, probably because the carriers' own scattering is left out. So these values aren't those of a crystal with that many free carriers. The change in the force constants is cut off beyond the nearest atoms, in every method alike. Against r²SCAN's own forces for a frozen sound wave, on ten dopants, that put the bonds' part of the scattering off by about 10% in the middle of the acoustic band, and by a typical factor of 1.5 (2.7 at worst) at the lowest frequencies tested, either way. Against published calculations of 12 defects, r²SCAN's added resistivity is within 40% for nine. For three shallow dopants it's about two to four times smaller than theirs, which we haven't explained."}, "results": {"r²SCAN": {"mean_conductivity_at_300_K_without_free_carriers_W_per_m_K": {"pure": 128, "1e17 per cm³": 126, "1e18 per cm³": 118, "1e19 per cm³": 89.2, "1e20 per cm³": 42.3, "1e21 per cm³": 15.5}, "defects_per_cm3_that_lower_it_by": {"a tenth": 1.4e+18, "half": 3.4e+19}, "with_1e20_defects_per_cm3": {"fall_at_300_K_percent": 67, "added_thermal_resistivity_at_300_K_m_K_per_kW": 16, "conductivity_at_300_K_with_part_of_the_scattering_W_per_m_K": {"the change of the bonds alone, as if the guest had no mass": 42.7}, "other_conductivities_W_per_m_K": {"at 200 K": {"pure": 194, "with_defects": 57.9}, "at 400 K": {"pure": 95.0, "with_defects": 35.0}, "at 600 K": {"pure": 61.1, "with_defects": 26.8}, "with boundaries that limit free paths to 20 nm, at 300 K": {"pure": 10.5, "with_defects": 7.79}, "with boundaries that limit free paths to 100 nm, at 300 K": {"pure": 29.5, "with_defects": 15.6}, "with boundaries that limit free paths to 1000 nm, at 300 K": {"pure": 73.1, "with_defects": 24.6}}, "below_which_half_of_the_heat_is_carried_by_relaxation_times_at_300_K": {"frequency_THz": {"pure": 2.1}, "free_path_nm": {"pure": 780}}, "mean_scattering_rates_of_phonons_at_300_K_per_ns": {"0.5 THz": {"by_the_defects": 0.06, "by_their_bonds_alone": 0.06, "in_the_pure_crystal": 0.74}, "1 THz": {"by_the_defects": 1.7, "by_their_bonds_alone": 1.6, "in_the_pure_crystal": 1.9}, "1.5 THz": {"by_the_defects": 66, "by_their_bonds_alone": 64, "in_the_pure_crystal": 2.6}, "2 THz": {"by_the_defects": 40, "by_their_bonds_alone": 40, "in_the_pure_crystal": 4.0}, "3 THz": {"by_the_defects": 64, "by_their_bonds_alone": 59, "in_the_pure_crystal": 22}, "4 THz": {"by_the_defects": 62, "by_their_bonds_alone": 61, "in_the_pure_crystal": 33}}}, "lowest_resonance": {"frequency_THz": 1.7}, "the_guest's_neighbours": [{"to": "2 Si", "distance_Å": 1.76, "stretching_constant_eV_per_Å2": 14.6}, {"to": "1 Ge", "distance_Å": 1.86, "stretching_constant_eV_per_Å2": 16.3}], "principal_stiffnesses_against_moving_that_atom_alone_eV_per_Å2": {"N": [2.8, 22.4, 31.2]}}, "HSE06": {"mean_conductivity_at_300_K_without_free_carriers_W_per_m_K": {"pure": 133, "1e17 per cm³": 132, "1e18 per cm³": 124, "1e19 per cm³": 93.6, "1e20 per cm³": 45.0, "1e21 per cm³": 17.0}, "defects_per_cm3_that_lower_it_by": {"a tenth": 1.5e+18, "half": 3.5e+19}, "with_1e20_defects_per_cm3": {"fall_at_300_K_percent": 66, "added_thermal_resistivity_at_300_K_m_K_per_kW": 15, "conductivity_at_300_K_with_part_of_the_scattering_W_per_m_K": {"the change of the bonds alone, as if the guest had no mass": 45.4}, "other_conductivities_W_per_m_K": {"at 200 K": {"pure": 203, "with_defects": 62.5}, "at 400 K": {"pure": 99.5, "with_defects": 37.0}, "at 600 K": {"pure": 64.4, "with_defects": 28.3}, "with boundaries that limit free paths to 20 nm, at 300 K": {"pure": 10.7, "with_defects": 7.94}, "with boundaries that limit free paths to 100 nm, at 300 K": {"pure": 30.5, "with_defects": 15.8}, "with boundaries that limit free paths to 1000 nm, at 300 K": {"pure": 75.5, "with_defects": 25.1}}, "below_which_half_of_the_heat_is_carried_by_relaxation_times_at_300_K": {"frequency_THz": {"pure": 2.2}, "free_path_nm": {"pure": 810}}, "mean_scattering_rates_of_phonons_at_300_K_per_ns": {"0.5 THz": {"by_the_defects": 0.054, "by_their_bonds_alone": 0.054, "in_the_pure_crystal": 0.68}, "1 THz": {"by_the_defects": 1.4, "by_their_bonds_alone": 1.4, "in_the_pure_crystal": 1.9}, "1.5 THz": {"by_the_defects": 35, "by_their_bonds_alone": 34, "in_the_pure_crystal": 2.6}, "2 THz": {"by_the_defects": 62, "by_their_bonds_alone": 62, "in_the_pure_crystal": 3.8}, "3 THz": {"by_the_defects": 66, "by_their_bonds_alone": 62, "in_the_pure_crystal": 22}, "4 THz": {"by_the_defects": 61, "by_their_bonds_alone": 61, "in_the_pure_crystal": 30}}}, "lowest_resonance": {"frequency_THz": 1.8}, "the_guest's_neighbours": [{"to": "2 Si", "distance_Å": 1.76, "stretching_constant_eV_per_Å2": 14.9}, {"to": "1 Ge", "distance_Å": 1.84, "stretching_constant_eV_per_Å2": 16.8}], "principal_stiffnesses_against_moving_that_atom_alone_eV_per_Å2": {"N": [3.1, 23.7, 31.3]}}, "PBEsol": {"mean_conductivity_at_300_K_without_free_carriers_W_per_m_K": {"pure": 107, "1e17 per cm³": 107, "1e18 per cm³": 101, "1e19 per cm³": 78.2, "1e20 per cm³": 36.4, "1e21 per cm³": 13.0}, "defects_per_cm3_that_lower_it_by": {"a tenth": 2.1e+18, "half": 3.8e+19}, "with_1e20_defects_per_cm3": {"fall_at_300_K_percent": 66, "added_thermal_resistivity_at_300_K_m_K_per_kW": 18, "conductivity_at_300_K_with_part_of_the_scattering_W_per_m_K": {"the change of the bonds alone, as if the guest had no mass": 36.8}, "other_conductivities_W_per_m_K": {"at 200 K": {"pure": 168, "with_defects": 49.1}, "at 400 K": {"pure": 77.5, "with_defects": 30.0}, "at 600 K": {"pure": 48.1, "with_defects": 22.8}, "with boundaries that limit free paths to 20 nm, at 300 K": {"pure": 9.7, "with_defects": 7.08}, "with boundaries that limit free paths to 100 nm, at 300 K": {"pure": 26.1, "with_defects": 13.8}, "with boundaries that limit free paths to 1000 nm, at 300 K": {"pure": 61.0, "with_defects": 21.4}}, "below_which_half_of_the_heat_is_carried_by_relaxation_times_at_300_K": {"frequency_THz": {"pure": 1.9}, "free_path_nm": {"pure": 840}}, "mean_scattering_rates_of_phonons_at_300_K_per_ns": {"0.5 THz": {"by_the_defects": 0.11, "by_their_bonds_alone": 0.11, "in_the_pure_crystal": 0.9}, "1 THz": {"by_the_defects": 6.4, "by_their_bonds_alone": 6.4, "in_the_pure_crystal": 2.1}, "1.5 THz": {"by_the_defects": 56, "by_their_bonds_alone": 57, "in_the_pure_crystal": 2.7}, "2 THz": {"by_the_defects": 40, "by_their_bonds_alone": 36, "in_the_pure_crystal": 7.5}, "3 THz": {"by_the_defects": 74, "by_their_bonds_alone": 71, "in_the_pure_crystal": 34}, "4 THz": {"by_the_defects": 60, "by_their_bonds_alone": 60, "in_the_pure_crystal": 35}}}, "lowest_resonance": {"frequency_THz": 1.3}, "the_guest's_neighbours": [{"to": "2 Si", "distance_Å": 1.75, "stretching_constant_eV_per_Å2": 15.3}, {"to": "1 Ge", "distance_Å": 1.88, "stretching_constant_eV_per_Å2": 14.3}], "principal_stiffnesses_against_moving_that_atom_alone_eV_per_Å2": {"N": [2.1, 19.7, 31.7]}}}, "agreement": "At 300 K, 1e20 of these defects per cm³ lower the mean conductivity by 67% in r²SCAN, 66% in HSE06 and 66% in PBEsol. So the methods roughly agree on the added resistivity, whose largest value is 1.24 times the smallest. The lowest resonance is at 1.7 THz in r²SCAN, 1.8 THz in HSE06 and 1.3 THz in PBEsol.", "structure": {"host": {"cell_in_Å": {"r²SCAN": {"a": 5.553}, "HSE06": {"a": 5.546}, "PBEsol": {"a": 5.56}}, "sites_in_r²SCAN": [["Ge", "4a", 0.0, 0.0, 0.0], ["Si", "4c", 0.25, 0.25, 0.25]], "starting_structure": "a calculated one from the Materials Project"}, "the_guest's_place_in_r²SCAN_as_fractions_of_the_cell": [0.5, 0.3, 0.0], "nearby_atoms_in_r²SCAN_in_Å_from_the_guest_with_x_along_a_and_y_in_the_plane_of_a_and_b": [["N", 0.0, 0.0, 0.0], ["Si", -1.19, -0.53, 1.19], ["Si", 1.19, -0.53, -1.19], ["Ge", 0.0, 1.86, 0.0], ["Ge", -2.81, -1.75, -0.04], ["Ge", 0.04, -1.75, 2.81], ["Ge", 2.82, -1.75, 0.04], ["Ge", -0.04, -1.75, -2.82], ["Si", 1.53, 2.72, 1.53], ["Si", -1.53, 2.72, -1.53], ["Si", 1.42, -3.14, 1.42], ["Si", -1.42, -3.14, -1.42], ["Ge", 2.59, 1.08, -2.59], ["Ge", -2.59, 1.08, 2.59], ["Ge", -2.78, 1.09, -2.78], ["Ge", 2.78, 1.09, 2.78]]}, "notes": {"on all the methods": ["These values are for this defect alone, spread at random, with no clusters or precipitates. The higher concentrations may be far more than the crystal can dissolve.", "A charged defect comes with free carriers or with other defects that balance its charge, and their own scattering is left out, as is any heat that carriers conduct. For a shallow dopant, the free carriers can scatter more than the dopant does.", "Spin–orbit coupling is left out.", "In r²SCAN, the added resistivity at 1e20 per cm³ changes by 1.5% without the finest mesh of wavevectors, by relaxation times, and by under 0.1% if the second neighbours' own force constants come from the strain alone.", "The real material's atoms are disordered, which scatters phonons strongly. This ordered model conducts much better, so a defect lowers its conductivity by a larger share.", "The pure crystal's own force constants and scattering rates were calculated once beforehand, in 105 core-hours, which the runs below leave out.", "VASP prints its BRMIX warning once in a charged cell's first, rough run, since that starts from neutral atoms' density. That one is harmless."], "on r²SCAN": ["Left free, it lost some of the symmetry of r²SCAN's structure in the small supercell, but gained only 2 meV by that. The single k-point lacks that symmetry too and is the likely cause, so it was relaxed again with the symmetry held, and that is the structure used."], "on PBEsol": ["An atom beside the defect is held so loosely that it would move by 0.18 Å (root mean square) along its softest direction at 300 K, against 0.08 Å in the pure crystal. Harmonic force constants describe that poorly, so these values are rough.", "Force constants that should be equal differ from their mean by up to 0.38 eV/Å², or 3.1% of a host atom's stiffness, so they are rough."]}, "run_times": ["r²SCAN relaxation in VASP, 3 runs (65 to 217 atoms): 410 to 1,647 s each on 32 vCPUs (AMD EPYC, Intel Xeon).", "r²SCAN relaxation in VASP (65 atoms): 64 s on 16 vCPUs (AMD EPYC).", "r²SCAN force constants in VASP (65 atoms): 2,024 s on 16 vCPUs (Intel Xeon).", "the change in the force constants, and the supercell's stability, 5 runs: 1 to 2 s each on 4 vCPUs (AMD EPYC, Intel Xeon).", "r²SCAN force constants in VASP, 12 runs (217 atoms): 877 to 2,311 s each on 32 vCPUs (AMD EPYC, Intel Xeon).", "the change in the force constants, matched between the supercells, 3 runs: 1 s each on 4 vCPUs (Intel Xeon).", "the T-matrix, and the Boltzmann equation in phono3py, 3 runs: 254 to 264 s each on 16 vCPUs (AMD EPYC, Intel Xeon).", "the scattering's phase shifts, for any resonances, 3 runs: 51 to 85 s each on 16 vCPUs (AMD EPYC, Intel Xeon).", "HSE06 relaxation in VASP (65 atoms): 464 s on 16 vCPUs (AMD EPYC).", "HSE06 force constants in VASP, 2 runs (65 atoms): 1,495 to 2,398 s each on 16 vCPUs (AMD EPYC, Intel Xeon).", "PBEsol relaxation in VASP (65 atoms): 63 s on 16 vCPUs (AMD EPYC).", "PBEsol force constants in VASP (65 atoms): 571 s on 16 vCPUs (AMD EPYC)."]}